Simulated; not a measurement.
{"material": "amorphous P₀.₅Si₀.₅O₁.₃₇N₀.₅₉ on GaN", "family": "amorphous insulators on GaN and silicon carbide", "design": {"channel": "GaN", "host": "P", "guest": "Si", "share": 0.5, "nitrogen": 0.3}, "what": "one periodic stack of amorphous P₀.₅Si₀.₅O₁.₃₇N₀.₅₉ and GaN(0001), with two interfaces", "formula": "Ga120H18N147O63P21Si21", "method": "Quenched from the melt with the learned potential PET-MAD, and partly relaxed in r²SCAN with the channel's inner planes held. The barriers use this stack's line-up, HSE06 edges for the channel, and dielectric-dependent PBE0 edges for the vibrating glass. The channel is two mirrored halves, whose backs are capped with hydrogen and face each other across a gap.", "check_against_measurements": {"summary": "Barriers for holes were compared with 18 photoemission values from three groups, mostly of simple oxides on GaN. A change of insulator within one group's values was 0.63 eV off, against 1.03 eV for predicting no change, but among the metal oxides alone it was hardly better than predicting no change. Barriers for electrons failed the same check (1.6 eV off, no better than no change), and oxynitrides, the interface's own dipole and the other properties are unchecked.", "properties": {"barrier for holes": {"bar": "missed, with an error in a change of 0.63 eV, where 0.5 was allowed and predicting no change gives 1.03", "least_change_taken_as_resolved": "0.65 eV"}}, "failed": {"barrier for electrons": "an error in a change of 1.63 eV, against a bar of 0.50 and 1.60 for predicting no change"}}, "known_limit": "Against 12 measured cases on GaN and SiC, ten of this method's conduction edges were within about 0.8 eV, as often high as low. MgO's was about 3 eV too low, and that of an oxide of Al and Ti 1.5 eV too high. So a change in the barrier for electrons between insulators was no better than predicting none.", "caveats": ["By our own rule, a cell is partly crystallised if its cations' strongest Bragg peak is over half a perfect crystal's. Glassy ones have 0.15 to 0.4 of it, and some lie between.", "The hybrid's gaps of these glasses can miss those of real films by about 2 eV either way. Silica's is 9.9 eV against a measured 8.9 (Afanas'ev and Stesmans, 2000), and MgO's barriers on GaN are 2.3 eV for holes and 0.1 for electrons, against a measured 1.2 and 2.8 (Supardan and colleagues, 2019)."], "against_photoemission": "This very pair wasn't compared. In the check's SiO₂ on GaN, the barrier for holes is within 0.1 eV of the median of 2 series of measurements (whose values span 1.2 eV). Nitrogen moves the valence edge, and this design may miss by another amount.", "quench_ps": 13.8, "partly_crystallised": false, "strongest_bragg_peak_of_the_cations": 0.209, "barriers_ev": {"electrons": null, "holes": null}, "r2scan_gap_at_one_k_point_ev": 0.077, "largest_force_left_ev_angstrom": 0.491, "structure_from_learned_potential": {"lattice_angstrom": [[9.567, 5.524, 0.0], [-9.567, 5.524, 0.0], [0.0, 0.0, 47.998]], "sites_fractional": [["Ga", 0.9991, 0.5032, 0.5814], ["Ga", 0.1803, 0.8332, 0.5853], ["Ga", 0.0021, 0.9991, 0.5851], ["Ga", 0.1705, 0.3366, 0.5853], ["Ga", 0.3301, 0.6636, 0.5861], ["Ga", 0.3358, 0.1713, 0.5787], ["Ga", 0.5089, 0.5145, 0.5859], ["Ga", 0.6737, 0.837, 0.5843], ["Ga", 0.5042, 0.9973, 0.5866], ["Ga", 0.668, 0.3304, 0.5839], ["Ga", 0.8358, 0.6661, 0.5851], ["Ga", 0.8371, 0.1662, 0.5855], ["N", 0.1704, 0.6677, 0.5697], ["N", 0.3414, 0.0076, 0.5711], ["N", 0.1689, 0.1694, 0.5705], ["N", 0.3372, 0.5004, 0.5715], ["N", 0.4998, 0.8298, 0.5723], ["N", 0.5028, 0.3409, 0.5727], ["N", 0.6733, 0.6716, 0.5696], ["N", 0.8393, 0.0013, 0.5698], ["N", 0.6683, 0.1627, 0.5712], ["N", 0.827, 0.4976, 0.5696], ["N", 0.0101, 0.8336, 0.5734], ["N", 0.0018, 0.3357, 0.5714], ["Ga", 0.168, 0.6671, 0.5299], ["Ga", 0.3347, 0.9997, 0.5301], ["Ga", 0.1653, 0.1671, 0.5299], ["Ga", 0.334, 0.5003, 0.5311], ["Ga", 0.4998, 0.8322, 0.5313], ["Ga", 0.5021, 0.3366, 0.5305], ["Ga", 0.6675, 0.6677, 0.5302], ["Ga", 0.8336, 0.9998, 0.5303], ["Ga", 0.667, 0.1653, 0.5308], ["Ga", 0.832, 0.5001, 0.5298], ["Ga", 0.0013, 0.8331, 0.5315], ["Ga", 0.9997, 0.3329, 0.5307], ["N", 0.0, 0.5, 0.5171], ["N", 0.1667, 0.8333, 0.5171], ["N", 0.0, 0.0, 0.5171], ["N", 0.1667, 0.3333, 0.5171], ["N", 0.3333, 0.6667, 0.5171], ["N", 0.3333, 0.1667, 0.5171], ["N", 0.5, 0.5, 0.5171], ["N", 0.6667, 0.8333, 0.5171], ["N", 0.5, 0.0, 0.5171], ["N", 0.6667, 0.3333, 0.5171], ["N", 0.8333, 0.6667, 0.5171], ["N", 0.8333, 0.1667, 0.5171], ["Ga", 0.0, 0.5, 0.4763], ["Ga", 0.1667, 0.8333, 0.4763], ["Ga", 0.0, 0.0, 0.4763], ["Ga", 0.1667, 0.3333, 0.4763], ["Ga", 0.3333, 0.6667, 0.4763], ["Ga", 0.3333, 0.1667, 0.4763], ["Ga", 0.5, 0.5, 0.4763], ["Ga", 0.6667, 0.8333, 0.4763], ["Ga", 0.5, 0.0, 0.4763], ["Ga", 0.6667, 0.3333, 0.4763], ["Ga", 0.8333, 0.6667, 0.4763], ["Ga", 0.8333, 0.1667, 0.4763], ["N", 0.1667, 0.6667, 0.463], ["N", 0.3333, 1.0, 0.463], ["N", 0.1667, 0.1667, 0.463], ["N", 0.3333, 0.5, 0.463], ["N", 0.5, 0.8333, 0.463], ["N", 0.5, 0.3333, 0.463], ["N", 0.6667, 0.6667, 0.463], ["N", 0.8333, 1.0, 0.463], ["N", 0.6667, 0.1667, 0.463], ["N", 0.8333, 0.5, 0.463], ["N", 0.0, 0.8333, 0.463], ["N", 1.0, 0.3333, 0.463], ["Ga", 0.1667, 0.6667, 0.4222], ["Ga", 0.3333, 1.0, 0.4222], ["Ga", 0.1667, 0.1667, 0.4222], ["Ga", 0.3333, 0.5, 0.4222], ["Ga", 0.5, 0.8333, 0.4222], ["Ga", 0.5, 0.3333, 0.4222], ["Ga", 0.6667, 0.6667, 0.4222], ["Ga", 0.8333, 1.0, 0.4222], ["Ga", 0.6667, 0.1667, 0.4222], ["Ga", 0.8333, 0.5, 0.4222], ["Ga", 0.0, 0.8333, 0.4222], ["Ga", 1.0, 0.3333, 0.4222], ["N", 0.0, 0.5, 0.4089], ["N", 0.1667, 0.8333, 0.4089], ["N", 0.0, 0.0, 0.4089], ["N", 0.1667, 0.3333, 0.4089], ["N", 0.3333, 0.6667, 0.4089], ["N", 0.3333, 0.1667, 0.4089], ["N", 0.5, 0.5, 0.4089], ["N", 0.6667, 0.8333, 0.4089], ["N", 0.5, 0.0, 0.4089], ["N", 0.6667, 0.3333, 0.4089], ["N", 0.8333, 0.6667, 0.4089], ["N", 0.8333, 0.1667, 0.4089], ["Ga", 0.0, 0.5, 0.3681], ["Ga", 0.1667, 0.8333, 0.3681], ["Ga", 0.0, 0.0, 0.3681], ["Ga", 0.1667, 0.3333, 0.3681], ["Ga", 0.3333, 0.6667, 0.3681], ["Ga", 0.3333, 0.1667, 0.3681], ["Ga", 0.5, 0.5, 0.3681], ["Ga", 0.6667, 0.8333, 0.3681], ["Ga", 0.5, 0.0, 0.3681], ["Ga", 0.6667, 0.3333, 0.3681], ["Ga", 0.8333, 0.6667, 0.3681], ["Ga", 0.8333, 0.1667, 0.3681], ["N", 0.1667, 0.6667, 0.3548], ["N", 0.3333, 1.0, 0.3548], ["N", 0.1667, 0.1667, 0.3548], ["N", 0.3333, 0.5, 0.3548], ["N", 0.5, 0.8333, 0.3548], ["N", 0.5, 0.3333, 0.3548], ["N", 0.6667, 0.6667, 0.3548], ["N", 0.8333, 1.0, 0.3548], ["N", 0.6667, 0.1667, 0.3548], ["N", 0.8333, 0.5, 0.3548], ["N", 0.0, 0.8333, 0.3548], ["N", 1.0, 0.3333, 0.3548], ["H", 0.3333, 1.0, 0.3335], ["H", 0.1667, 0.1667, 0.3335], ["H", 0.3333, 0.5, 0.3335], ["H", 0.5, 0.8333, 0.3335], ["H", 0.6667, 0.6667, 0.3335], ["H", 0.6667, 0.1667, 0.3335], ["H", 0.8333, 0.5, 0.3335], ["H", 0.0, 0.8333, 0.3335], ["H", 1.0, 0.3333, 0.3335], ["Ga", 0.9991, 0.5096, 0.001], ["Ga", 0.1794, 0.8371, 0.0005], ["Ga", 0.9834, 0.9864, 0.9966], ["Ga", 0.1375, 0.3152, 0.9978], ["Ga", 0.3291, 0.6598, 0.004], ["Ga", 0.3321, 0.1644, 0.0041], ["Ga", 0.491, 0.4972, 0.0023], ["Ga", 0.6669, 0.8466, 0.0017], ["Ga", 0.516, 0.0129, 0.9971], ["Ga", 0.67, 0.3394, 0.0011], ["Ga", 0.8361, 0.691, 0.9986], ["Ga", 0.8372, 0.1621, 0.9957], ["N", 0.167, 0.6682, 0.0145], ["N", 0.3408, 0.003, 0.0138], ["N", 0.1597, 0.1581, 0.0106], ["N", 0.3173, 0.4843, 0.0138], ["N", 0.4919, 0.8316, 0.0141], ["N", 0.4981, 0.3335, 0.0133], ["N", 0.6589, 0.6683, 0.0131], ["N", 0.8369, 0.0036, 0.0151], ["N", 0.6752, 0.177, 0.0131], ["N", 0.8322, 0.515, 0.0111], ["N", 0.0132, 0.8381, 0.0135], ["N", 0.992, 0.3421, 0.0141], ["Ga", 0.1661, 0.6667, 0.0549], ["Ga", 0.3347, 0.999, 0.0544], ["Ga", 0.1641, 0.1652, 0.0533], ["Ga", 0.3302, 0.4968, 0.0543], ["Ga", 0.4996, 0.8341, 0.0543], ["Ga", 0.5006, 0.3336, 0.0548], ["Ga", 0.6665, 0.6676, 0.054], ["Ga", 0.8347, 0.0016, 0.0545], ["Ga", 0.6688, 0.1671, 0.0533], ["Ga", 0.8336, 0.5026, 0.0534], ["Ga", 0.0022, 0.8346, 0.0537], ["Ga", 0.9983, 0.3339, 0.0539], ["N", 0.0, 0.5, 0.0674], ["N", 0.1667, 0.8333, 0.0674], ["N", 0.0, 0.0, 0.0674], ["N", 0.1667, 0.3333, 0.0674], ["N", 0.3333, 0.6667, 0.0674], ["N", 0.3333, 0.1667, 0.0674], ["N", 0.5, 0.5, 0.0674], ["N", 0.6667, 0.8333, 0.0674], ["N", 0.5, 0.0, 0.0674], ["N", 0.6667, 0.3333, 0.0674], ["N", 0.8333, 0.6667, 0.0674], ["N", 0.8333, 0.1667, 0.0674], ["Ga", 0.0, 0.5, 0.1082], ["Ga", 0.1667, 0.8333, 0.1082], ["Ga", 0.0, 0.0, 0.1082], ["Ga", 0.1667, 0.3333, 0.1082], ["Ga", 0.3333, 0.6667, 0.1082], ["Ga", 0.3333, 0.1667, 0.1082], ["Ga", 0.5, 0.5, 0.1082], ["Ga", 0.6667, 0.8333, 0.1082], ["Ga", 0.5, 0.0, 0.1082], ["Ga", 0.6667, 0.3333, 0.1082], ["Ga", 0.8333, 0.6667, 0.1082], ["Ga", 0.8333, 0.1667, 0.1082], ["N", 0.1667, 0.6667, 0.1216], ["N", 0.3333, 1.0, 0.1216], ["N", 0.1667, 0.1667, 0.1216], ["N", 0.3333, 0.5, 0.1216], ["N", 0.5, 0.8333, 0.1216], ["N", 0.5, 0.3333, 0.1216], ["N", 0.6667, 0.6667, 0.1216], ["N", 0.8333, 1.0, 0.1216], ["N", 0.6667, 0.1667, 0.1216], ["N", 0.8333, 0.5, 0.1216], ["N", 0.0, 0.8333, 0.1216], ["N", 1.0, 0.3333, 0.1216], ["Ga", 0.1667, 0.6667, 0.1623], ["Ga", 0.3333, 1.0, 0.1623], ["Ga", 0.1667, 0.1667, 0.1623], ["Ga", 0.3333, 0.5, 0.1623], ["Ga", 0.5, 0.8333, 0.1623], ["Ga", 0.5, 0.3333, 0.1623], ["Ga", 0.6667, 0.6667, 0.1623], ["Ga", 0.8333, 1.0, 0.1623], ["Ga", 0.6667, 0.1667, 0.1623], ["Ga", 0.8333, 0.5, 0.1623], ["Ga", 0.0, 0.8333, 0.1623], ["Ga", 1.0, 0.3333, 0.1623], ["N", 0.0, 0.5, 0.1757], ["N", 0.1667, 0.8333, 0.1757], ["N", 0.0, 0.0, 0.1757], ["N", 0.1667, 0.3333, 0.1757], ["N", 0.3333, 0.6667, 0.1757], ["N", 0.3333, 0.1667, 0.1757], ["N", 0.5, 0.5, 0.1757], ["N", 0.6667, 0.8333, 0.1757], ["N", 0.5, 0.0, 0.1757], ["N", 0.6667, 0.3333, 0.1757], ["N", 0.8333, 0.6667, 0.1757], ["N", 0.8333, 0.1667, 0.1757], ["Ga", 0.0, 0.5, 0.2164], ["Ga", 0.1667, 0.8333, 0.2164], ["Ga", 0.0, 0.0, 0.2164], ["Ga", 0.1667, 0.3333, 0.2164], ["Ga", 0.3333, 0.6667, 0.2164], ["Ga", 0.3333, 0.1667, 0.2164], ["Ga", 0.5, 0.5, 0.2164], ["Ga", 0.6667, 0.8333, 0.2164], ["Ga", 0.5, 0.0, 0.2164], ["Ga", 0.6667, 0.3333, 0.2164], ["Ga", 0.8333, 0.6667, 0.2164], ["Ga", 0.8333, 0.1667, 0.2164], ["N", 0.1667, 0.6667, 0.2298], ["N", 0.3333, 1.0, 0.2298], ["N", 0.1667, 0.1667, 0.2298], ["N", 0.3333, 0.5, 0.2298], ["N", 0.5, 0.8333, 0.2298], ["N", 0.5, 0.3333, 0.2298], ["N", 0.6667, 0.6667, 0.2298], ["N", 0.8333, 1.0, 0.2298], ["N", 0.6667, 0.1667, 0.2298], ["N", 0.8333, 0.5, 0.2298], ["N", 0.0, 0.8333, 0.2298], ["N", 1.0, 0.3333, 0.2298], ["H", 0.3333, 1.0, 0.251], ["H", 0.1667, 0.1667, 0.251], ["H", 0.3333, 0.5, 0.251], ["H", 0.5, 0.8333, 0.251], ["H", 0.6667, 0.6667, 0.251], ["H", 0.6667, 0.1667, 0.251], ["H", 0.8333, 0.5, 0.251], ["H", 0.0, 0.8333, 0.251], ["H", 1.0, 0.3333, 0.251], ["N", 0.439, 0.4824, 0.7031], ["O", 0.9537, 0.8988, 0.8413], ["Si", 0.1847, 0.2003, 0.7831], ["P", 0.6787, 0.702, 0.635], ["O", 0.385, 0.4899, 0.8061], ["O", 0.2581, 0.5815, 0.6208], ["O", 0.994, 0.5418, 0.7093], ["O", 0.3143, 0.6307, 0.7744], ["Si", 0.9232, 0.7567, 0.9042], ["O", 0.3368, 0.8974, 0.8095], ["O", 0.1047, 0.1231, 0.8669], ["O", 0.8975, 0.714, 0.698], ["P", 0.6128, 0.9092, 0.946], ["O", 0.4574, 0.4905, 0.9631], ["Si", 0.0321, 0.6901, 0.6938], ["O", 0.7432, 0.9345, 0.9276], ["O", 0.1056, 0.6169, 0.7552], ["O", 0.5945, 0.2148, 0.9171], ["O", 0.6427, 0.2814, 0.6204], ["O", 0.0032, 0.4986, 0.859], ["O", 0.9605, 0.6758, 0.8222], ["O", 0.8415, 0.5029, 0.7514], ["O", 0.3129, 0.8496, 0.6137], ["N", 0.3262, 0.1731, 0.8417], ["O", 0.3852, 0.5738, 0.9196], ["Si", 0.4782, 0.4402, 0.7876], ["N", 0.293, 0.6204, 0.7196], ["Si", 0.876, 0.066, 0.691], ["O", 0.0197, 0.1494, 0.9126], ["O", 0.2459, 0.7311, 0.852], ["O", 0.1841, 0.6506, 0.918], ["P", 0.994, 0.7852, 0.8432], ["O", 0.8256, 0.4372, 0.8985], ["N", 0.5824, 0.7447, 0.9529], ["N", 0.8488, 0.1391, 0.6237], ["O", 0.0324, 0.0378, 0.6219], ["N", 0.1493, 0.3171, 0.6248], ["O", 0.6857, 0.031, 0.8356], ["Si", 0.5025, 0.388, 0.687], ["P", 0.1136, 0.6875, 0.9422], ["N", 0.7107, 0.1717, 0.8733], ["P", 0.9621, 0.4982, 0.7409], ["N", 0.5617, 0.4067, 0.6543], ["O", 0.841, 0.0209, 0.8754], ["P", 0.812, 0.1262, 0.8555], ["O", 0.1722, 0.5085, 0.82], ["O", 0.0364, 0.4397, 0.6482], ["N", 0.6914, 0.7036, 0.6674], ["Si", 0.1522, 0.0587, 0.8391], ["O", 0.0037, 0.1518, 0.669], ["P", 0.6933, 0.3707, 0.8193], ["O", 0.9454, 0.2319, 0.8441], ["O", 0.4164, 0.2644, 0.9404], ["Si", 0.7482, 0.2693, 0.9036], ["O", 0.3234, 0.6251, 0.9651], ["P", 0.1487, 0.0567, 0.7283], ["O", 0.9693, 0.3625, 0.7443], ["O", 0.3339, 0.8317, 0.7487], ["Si", 0.7077, 0.9987, 0.6388], ["P", 0.391, 0.9032, 0.6428], ["O", 0.7321, 0.0168, 0.6725], ["O", 0.7364, 0.4322, 0.8499], ["Si", 0.2489, 0.4875, 0.7932], ["N", 0.5451, 0.5291, 0.7602], ["P", 0.4316, 0.2384, 0.8179], ["O", 0.3938, 0.214, 0.6886], ["Si", 0.226, 0.5307, 0.9089], ["O", 0.4793, 0.8908, 0.9309], ["P", 0.1834, 0.4604, 0.6408], ["N", 0.6936, 0.8493, 0.624], ["O", 0.8094, 0.3905, 0.8021], ["Si", 0.7578, 0.7995, 0.9426], ["P", 0.7849, 0.7558, 0.6937], ["N", 0.4544, 0.0724, 0.9608], ["P", 0.4484, 0.1094, 0.6807], ["O", 0.3081, 0.9629, 0.9131], ["O", 0.7963, 0.6813, 0.6217], ["N", 0.9264, 0.6901, 0.8732], ["N", 0.9943, 0.2078, 0.9685], ["O", 0.1646, 0.3422, 0.715], ["P", 0.5267, 0.2296, 0.9451], ["N", 0.6609, 0.9989, 0.9729], ["O", 0.0171, 0.732, 0.9273], ["Si", 0.0066, 0.1579, 0.6353], ["O", 0.4278, 0.9725, 0.8582], ["O", 0.7712, 0.7048, 0.9184], ["P", 0.6612, 0.3458, 0.6501], ["N", 0.2328, 0.8217, 0.9597], ["N", 0.5655, 0.2004, 0.824], ["N", 0.1641, 0.9051, 0.8467], ["O", 0.6093, 0.2106, 0.6709], ["O", 0.6561, 0.3315, 0.9625], ["O", 0.9811, 0.9238, 0.8999], ["Si", 0.99, 0.2469, 0.935], ["P", 0.9694, 0.5434, 0.6462], ["Si", 0.3075, 0.9227, 0.7249], ["O", 0.1053, 0.0955, 0.809], ["O", 0.2309, 0.5193, 0.8759], ["N", 0.8632, 0.8341, 0.9696], ["O", 0.6254, 0.4375, 0.711], ["P", 0.295, 0.8779, 0.8388], ["O", 0.401, 0.7993, 0.6599], ["P", 0.2651, 0.6694, 0.7472], ["O", 0.693, 0.7051, 0.72], ["Si", 0.1622, 0.561, 0.8499], ["O", 0.9137, 0.1451, 0.7205], ["N", 0.446, 0.0252, 0.7067], ["Si", 0.29, 0.4884, 0.7029], ["Si", 0.8755, 0.5169, 0.8682], ["N", 0.3664, 0.0242, 0.6533], ["O", 0.1621, 0.8177, 0.7093], ["O", 0.5596, 0.9953, 0.6263], ["N", 0.3617, 0.2522, 0.7875], ["Si", 0.5797, 0.0912, 0.8471], ["O", 0.2608, 0.4832, 0.6682], ["O", 0.2494, 0.0158, 0.7435], ["Si", 0.5769, 0.5386, 0.7275], ["N", 0.1032, 0.1282, 0.7512], ["O", 0.5359, 0.5893, 0.6217], ["O", 0.9812, 0.5752, 0.6143], ["P", 0.3593, 0.9452, 0.94], ["O", 0.8712, 0.9171, 0.6971], ["Si", 0.0523, 0.269, 0.7401], ["P", 0.4323, 0.6011, 0.9506], ["N", 0.1533, 0.3354, 0.7747], ["O", 0.1203, 0.3974, 0.9262], ["N", 0.5673, 0.4064, 0.8136], ["O", 0.025, 0.5662, 0.9613], ["N", 0.0645, 0.6848, 0.6606], ["N", 0.8189, 0.4429, 0.6569], ["P", 0.9871, 0.0551, 0.8876], ["O", 0.8454, 0.2366, 0.9239]]}, "structure_after_r2scan": {"lattice_angstrom": [[9.567, 5.524, 0.0], [-9.567, 5.524, 0.0], [0.0, 0.0, 47.998]], "sites_fractional": [["Ga", 0.9992, 0.5004, 0.5807], ["Ga", 0.1804, 0.8328, 0.585], ["Ga", 0.0022, 0.9986, 0.585], ["Ga", 0.1701, 0.335, 0.5855], ["Ga", 0.3288, 0.6629, 0.5865], ["Ga", 0.336, 0.1707, 0.5789], ["Ga", 0.509, 0.5137, 0.5858], ["Ga", 0.6733, 0.8356, 0.5845], ["Ga", 0.5045, 0.996, 0.5861], ["Ga", 0.6679, 0.3301, 0.5839], ["Ga", 0.8352, 0.6666, 0.5849], ["Ga", 0.8374, 0.1642, 0.5856], ["N", 0.1697, 0.6662, 0.5698], ["N", 0.3418, 0.0067, 0.5712], ["N", 0.1689, 0.1686, 0.5706], ["N", 0.337, 0.4999, 0.5718], ["N", 0.4996, 0.8285, 0.5723], ["N", 0.5034, 0.3404, 0.5724], ["N", 0.6729, 0.6713, 0.5697], ["N", 0.8383, 0.9995, 0.57], ["N", 0.6689, 0.163, 0.5715], ["N", 0.828, 0.4981, 0.5701], ["N", 0.0098, 0.833, 0.5733], ["N", 0.0017, 0.3331, 0.5712], ["Ga", 0.1682, 0.667, 0.5299], ["Ga", 0.3348, 0.9998, 0.53], ["Ga", 0.1654, 0.1671, 0.53], ["Ga", 0.3339, 0.5002, 0.5312], ["Ga", 0.4998, 0.8318, 0.5313], ["Ga", 0.5019, 0.3365, 0.5304], ["Ga", 0.6674, 0.6678, 0.5302], ["Ga", 0.8334, 0.9996, 0.5304], ["Ga", 0.6673, 0.1654, 0.5309], ["Ga", 0.832, 0.5002, 0.53], ["Ga", 0.0012, 0.8331, 0.5315], ["Ga", 0.9997, 0.3322, 0.5306], ["N", 0.0, 0.5, 0.5171], ["N", 0.1667, 0.8333, 0.5171], ["N", 0.0, 0.0, 0.5171], ["N", 0.1667, 0.3333, 0.5171], ["N", 0.3333, 0.6667, 0.5171], ["N", 0.3333, 0.1667, 0.5171], ["N", 0.5, 0.5, 0.5171], ["N", 0.6667, 0.8333, 0.5171], ["N", 0.5, 0.0, 0.5171], ["N", 0.6667, 0.3333, 0.5171], ["N", 0.8333, 0.6667, 0.5171], ["N", 0.8333, 0.1667, 0.5171], ["Ga", 0.0, 0.5, 0.4763], ["Ga", 0.1667, 0.8333, 0.4763], ["Ga", 0.0, 0.0, 0.4763], ["Ga", 0.1667, 0.3333, 0.4763], ["Ga", 0.3333, 0.6667, 0.4763], ["Ga", 0.3333, 0.1667, 0.4763], ["Ga", 0.5, 0.5, 0.4763], ["Ga", 0.6667, 0.8333, 0.4763], ["Ga", 0.5, 0.0, 0.4763], ["Ga", 0.6667, 0.3333, 0.4763], ["Ga", 0.8333, 0.6667, 0.4763], ["Ga", 0.8333, 0.1667, 0.4763], ["N", 0.1667, 0.6667, 0.463], ["N", 0.3333, 1.0, 0.463], ["N", 0.1667, 0.1667, 0.463], ["N", 0.3333, 0.5, 0.463], ["N", 0.5, 0.8333, 0.463], ["N", 0.5, 0.3333, 0.463], ["N", 0.6667, 0.6667, 0.463], ["N", 0.8333, 1.0, 0.463], ["N", 0.6667, 0.1667, 0.463], ["N", 0.8333, 0.5, 0.463], ["N", 0.0, 0.8333, 0.463], ["N", 1.0, 0.3333, 0.463], ["Ga", 0.1667, 0.6667, 0.4222], ["Ga", 0.3333, 1.0, 0.4222], ["Ga", 0.1667, 0.1667, 0.4222], ["Ga", 0.3333, 0.5, 0.4222], ["Ga", 0.5, 0.8333, 0.4222], ["Ga", 0.5, 0.3333, 0.4222], ["Ga", 0.6667, 0.6667, 0.4222], ["Ga", 0.8333, 1.0, 0.4222], ["Ga", 0.6667, 0.1667, 0.4222], ["Ga", 0.8333, 0.5, 0.4222], ["Ga", 0.0, 0.8333, 0.4222], ["Ga", 1.0, 0.3333, 0.4222], ["N", 0.0, 0.5, 0.4089], ["N", 0.1667, 0.8333, 0.4089], ["N", 0.0, 0.0, 0.4089], ["N", 0.1667, 0.3333, 0.4089], ["N", 0.3333, 0.6667, 0.4089], ["N", 0.3333, 0.1667, 0.4089], ["N", 0.5, 0.5, 0.4089], ["N", 0.6667, 0.8333, 0.4089], ["N", 0.5, 0.0, 0.4089], ["N", 0.6667, 0.3333, 0.4089], ["N", 0.8333, 0.6667, 0.4089], ["N", 0.8333, 0.1667, 0.4089], ["Ga", 0.0, 0.5, 0.3681], ["Ga", 0.1667, 0.8333, 0.3681], ["Ga", 0.0, 0.0, 0.3681], ["Ga", 0.1667, 0.3333, 0.3681], ["Ga", 0.3333, 0.6667, 0.3681], ["Ga", 0.3333, 0.1667, 0.3681], ["Ga", 0.5, 0.5, 0.3681], ["Ga", 0.6667, 0.8333, 0.3681], ["Ga", 0.5, 0.0, 0.3681], ["Ga", 0.6667, 0.3333, 0.3681], ["Ga", 0.8333, 0.6667, 0.3681], ["Ga", 0.8333, 0.1667, 0.3681], ["N", 0.1667, 0.6667, 0.3548], ["N", 0.3333, 1.0, 0.3548], ["N", 0.1667, 0.1667, 0.3548], ["N", 0.3333, 0.5, 0.3548], ["N", 0.5, 0.8333, 0.3548], ["N", 0.5, 0.3333, 0.3548], ["N", 0.6667, 0.6667, 0.3548], ["N", 0.8333, 1.0, 0.3548], ["N", 0.6667, 0.1667, 0.3548], ["N", 0.8333, 0.5, 0.3548], ["N", 0.0, 0.8333, 0.3548], ["N", 1.0, 0.3333, 0.3548], ["H", 0.3333, 1.0, 0.3335], ["H", 0.1667, 0.1667, 0.3335], ["H", 0.3333, 0.5, 0.3335], ["H", 0.5, 0.8333, 0.3335], ["H", 0.6667, 0.6667, 0.3335], ["H", 0.6667, 0.1667, 0.3335], ["H", 0.8333, 0.5, 0.3335], ["H", 0.0, 0.8333, 0.3335], ["H", 1.0, 0.3333, 0.3335], ["Ga", 0.9986, 0.5085, 0.001], ["Ga", 0.1796, 0.8367, 0.0001], ["Ga", 0.9812, 0.9842, 0.9963], ["Ga", 0.1353, 0.3125, 0.9973], ["Ga", 0.3273, 0.6571, 0.0041], ["Ga", 0.3339, 0.1675, 0.0008], ["Ga", 0.4892, 0.4954, 0.0024], ["Ga", 0.6664, 0.8451, 0.0016], ["Ga", 0.5155, 0.0069, 0.9973], ["Ga", 0.6691, 0.337, 0.0021], ["Ga", 0.8343, 0.6882, 0.9987], ["Ga", 0.8369, 0.1602, 0.9963], ["N", 0.1663, 0.6677, 0.0144], ["N", 0.3405, 0.0048, 0.0129], ["N", 0.1601, 0.1573, 0.01], ["N", 0.3159, 0.4826, 0.014], ["N", 0.49, 0.8277, 0.0146], ["N", 0.4978, 0.3329, 0.0135], ["N", 0.6571, 0.6667, 0.0131], ["N", 0.8365, 0.002, 0.0154], ["N", 0.6746, 0.1729, 0.0131], ["N", 0.8316, 0.513, 0.0114], ["N", 0.0122, 0.8365, 0.0133], ["N", 0.9919, 0.3412, 0.0141], ["Ga", 0.1661, 0.6669, 0.0548], ["Ga", 0.3345, 1.0, 0.0537], ["Ga", 0.1646, 0.165, 0.0528], ["Ga", 0.3299, 0.4966, 0.0543], ["Ga", 0.4991, 0.8335, 0.0545], ["Ga", 0.4996, 0.3329, 0.0546], ["Ga", 0.666, 0.6673, 0.0539], ["Ga", 0.8347, 0.0014, 0.0546], ["Ga", 0.6686, 0.1663, 0.0534], ["Ga", 0.8337, 0.5027, 0.0535], ["Ga", 0.0023, 0.8347, 0.0536], ["Ga", 0.9986, 0.334, 0.0539], ["N", 0.0, 0.5, 0.0674], ["N", 0.1667, 0.8333, 0.0674], ["N", 0.0, 0.0, 0.0674], ["N", 0.1667, 0.3333, 0.0674], ["N", 0.3333, 0.6667, 0.0674], ["N", 0.3333, 0.1667, 0.0674], ["N", 0.5, 0.5, 0.0674], ["N", 0.6667, 0.8333, 0.0674], ["N", 0.5, 0.0, 0.0674], ["N", 0.6667, 0.3333, 0.0674], ["N", 0.8333, 0.6667, 0.0674], ["N", 0.8333, 0.1667, 0.0674], ["Ga", 0.0, 0.5, 0.1082], ["Ga", 0.1667, 0.8333, 0.1082], ["Ga", 0.0, 0.0, 0.1082], ["Ga", 0.1667, 0.3333, 0.1082], ["Ga", 0.3333, 0.6667, 0.1082], ["Ga", 0.3333, 0.1667, 0.1082], ["Ga", 0.5, 0.5, 0.1082], ["Ga", 0.6667, 0.8333, 0.1082], ["Ga", 0.5, 0.0, 0.1082], ["Ga", 0.6667, 0.3333, 0.1082], ["Ga", 0.8333, 0.6667, 0.1082], ["Ga", 0.8333, 0.1667, 0.1082], ["N", 0.1667, 0.6667, 0.1216], ["N", 0.3333, 1.0, 0.1216], ["N", 0.1667, 0.1667, 0.1216], ["N", 0.3333, 0.5, 0.1216], ["N", 0.5, 0.8333, 0.1216], ["N", 0.5, 0.3333, 0.1216], ["N", 0.6667, 0.6667, 0.1216], ["N", 0.8333, 1.0, 0.1216], ["N", 0.6667, 0.1667, 0.1216], ["N", 0.8333, 0.5, 0.1216], ["N", 0.0, 0.8333, 0.1216], ["N", 1.0, 0.3333, 0.1216], ["Ga", 0.1667, 0.6667, 0.1623], ["Ga", 0.3333, 1.0, 0.1623], ["Ga", 0.1667, 0.1667, 0.1623], ["Ga", 0.3333, 0.5, 0.1623], ["Ga", 0.5, 0.8333, 0.1623], ["Ga", 0.5, 0.3333, 0.1623], ["Ga", 0.6667, 0.6667, 0.1623], ["Ga", 0.8333, 1.0, 0.1623], ["Ga", 0.6667, 0.1667, 0.1623], ["Ga", 0.8333, 0.5, 0.1623], ["Ga", 0.0, 0.8333, 0.1623], ["Ga", 1.0, 0.3333, 0.1623], ["N", 0.0, 0.5, 0.1757], ["N", 0.1667, 0.8333, 0.1757], ["N", 0.0, 0.0, 0.1757], ["N", 0.1667, 0.3333, 0.1757], ["N", 0.3333, 0.6667, 0.1757], ["N", 0.3333, 0.1667, 0.1757], ["N", 0.5, 0.5, 0.1757], ["N", 0.6667, 0.8333, 0.1757], ["N", 0.5, 0.0, 0.1757], ["N", 0.6667, 0.3333, 0.1757], ["N", 0.8333, 0.6667, 0.1757], ["N", 0.8333, 0.1667, 0.1757], ["Ga", 0.0, 0.5, 0.2164], ["Ga", 0.1667, 0.8333, 0.2164], ["Ga", 0.0, 0.0, 0.2164], ["Ga", 0.1667, 0.3333, 0.2164], ["Ga", 0.3333, 0.6667, 0.2164], ["Ga", 0.3333, 0.1667, 0.2164], ["Ga", 0.5, 0.5, 0.2164], ["Ga", 0.6667, 0.8333, 0.2164], ["Ga", 0.5, 0.0, 0.2164], ["Ga", 0.6667, 0.3333, 0.2164], ["Ga", 0.8333, 0.6667, 0.2164], ["Ga", 0.8333, 0.1667, 0.2164], ["N", 0.1667, 0.6667, 0.2298], ["N", 0.3333, 1.0, 0.2298], ["N", 0.1667, 0.1667, 0.2298], ["N", 0.3333, 0.5, 0.2298], ["N", 0.5, 0.8333, 0.2298], ["N", 0.5, 0.3333, 0.2298], ["N", 0.6667, 0.6667, 0.2298], ["N", 0.8333, 1.0, 0.2298], ["N", 0.6667, 0.1667, 0.2298], ["N", 0.8333, 0.5, 0.2298], ["N", 0.0, 0.8333, 0.2298], ["N", 1.0, 0.3333, 0.2298], ["H", 0.3333, 1.0, 0.251], ["H", 0.1667, 0.1667, 0.251], ["H", 0.3333, 0.5, 0.251], ["H", 0.5, 0.8333, 0.251], ["H", 0.6667, 0.6667, 0.251], ["H", 0.6667, 0.1667, 0.251], ["H", 0.8333, 0.5, 0.251], ["H", 0.0, 0.8333, 0.251], ["H", 1.0, 0.3333, 0.251], ["N", 0.4397, 0.4716, 0.7057], ["O", 0.9414, 0.8865, 0.8418], ["Si", 0.172, 0.1851, 0.7829], ["P", 0.6805, 0.6967, 0.6354], ["O", 0.3763, 0.4797, 0.806], ["O", 0.2662, 0.5794, 0.6219], ["O", 0.9867, 0.5355, 0.7097], ["O", 0.3081, 0.6188, 0.7743], ["Si", 0.9144, 0.7451, 0.9046], ["O", 0.328, 0.8918, 0.809], ["O", 0.0901, 0.1081, 0.8673], ["O", 0.8942, 0.7097, 0.6999], ["P", 0.6065, 0.895, 0.9458], ["O", 0.4466, 0.4796, 0.9636], ["Si", 0.0267, 0.6846, 0.6947], ["O", 0.7388, 0.923, 0.9279], ["O", 0.1055, 0.6151, 0.7548], ["O", 0.5771, 0.2205, 0.9178], ["O", 0.6308, 0.281, 0.6208], ["O", 0.9901, 0.4852, 0.8584], ["O", 0.937, 0.6594, 0.8221], ["O", 0.8428, 0.4966, 0.7534], ["O", 0.3094, 0.8417, 0.6137], ["N", 0.3079, 0.1573, 0.8415], ["O", 0.3667, 0.5525, 0.9199], ["Si", 0.4686, 0.4262, 0.7889], ["N", 0.2903, 0.6099, 0.7194], ["Si", 0.8722, 0.0611, 0.6912], ["O", 0.0042, 0.1399, 0.9125], ["O", 0.2302, 0.7138, 0.8496], ["O", 0.1781, 0.6438, 0.9177], ["P", 0.9785, 0.7698, 0.8431], ["O", 0.8185, 0.4256, 0.8992], ["N", 0.5733, 0.7298, 0.9512], ["N", 0.8454, 0.1356, 0.6241], ["O", 0.0291, 0.035, 0.6219], ["N", 0.1461, 0.3144, 0.6251], ["O", 0.6697, 0.0148, 0.8372], ["Si", 0.5062, 0.3799, 0.6901], ["P", 0.1094, 0.6815, 0.9421], ["N", 0.6894, 0.1526, 0.8754], ["P", 0.9614, 0.4931, 0.7415], ["N", 0.587, 0.4172, 0.6588], ["O", 0.8238, 0.0022, 0.8762], ["P", 0.7938, 0.1097, 0.8575], ["O", 0.1572, 0.4878, 0.8194], ["O", 0.0557, 0.4482, 0.6535], ["N", 0.6924, 0.6986, 0.668], ["Si", 0.1313, 0.0396, 0.8389], ["O", 0.9998, 0.1449, 0.6693], ["P", 0.6788, 0.353, 0.8209], ["O", 0.9278, 0.219, 0.8472], ["O", 0.3968, 0.2403, 0.9499], ["Si", 0.7297, 0.2579, 0.9048], ["O", 0.3178, 0.6191, 0.9652], ["P", 0.1436, 0.0437, 0.7279], ["O", 0.9722, 0.36, 0.7441], ["O", 0.3365, 0.8238, 0.7483], ["Si", 0.7049, 0.9927, 0.639], ["P", 0.3904, 0.8984, 0.6423], ["O", 0.7284, 0.0114, 0.6727], ["O", 0.722, 0.4153, 0.8513], ["Si", 0.2388, 0.4741, 0.7928], ["N", 0.5515, 0.5219, 0.7627], ["P", 0.4179, 0.2215, 0.8184], ["O", 0.396, 0.2096, 0.6873], ["Si", 0.211, 0.518, 0.9084], ["O", 0.4752, 0.879, 0.9301], ["P", 0.1935, 0.4586, 0.6419], ["N", 0.6893, 0.842, 0.6244], ["O", 0.7929, 0.369, 0.8035], ["Si", 0.7506, 0.7865, 0.9426], ["P", 0.7824, 0.7518, 0.6948], ["N", 0.4605, 0.0586, 0.9606], ["P", 0.4439, 0.0989, 0.6803], ["O", 0.3096, 0.9612, 0.9134], ["O", 0.8003, 0.6798, 0.622], ["N", 0.9151, 0.6773, 0.8736], ["N", 0.987, 0.2019, 0.9684], ["O", 0.1618, 0.3311, 0.7145], ["P", 0.5186, 0.2177, 0.948], ["N", 0.6542, 0.9809, 0.9732], ["O", 0.0131, 0.727, 0.9275], ["Si", 0.0041, 0.1544, 0.6356], ["O", 0.4087, 0.9519, 0.8587], ["O", 0.7625, 0.6875, 0.9192], ["P", 0.6646, 0.3341, 0.6511], ["N", 0.2307, 0.815, 0.9593], ["N", 0.5492, 0.1839, 0.8259], ["N", 0.149, 0.8886, 0.8459], ["O", 0.606, 0.1976, 0.6703], ["O", 0.6521, 0.3218, 0.9637], ["O", 0.967, 0.9119, 0.901], ["Si", 0.9721, 0.2356, 0.9349], ["P", 0.9739, 0.5321, 0.647], ["Si", 0.3059, 0.9146, 0.7252], ["O", 0.0899, 0.0819, 0.8088], ["O", 0.2187, 0.5073, 0.8755], ["N", 0.8555, 0.8268, 0.9699], ["O", 0.6279, 0.4295, 0.7142], ["P", 0.28, 0.8627, 0.8379], ["O", 0.399, 0.7958, 0.6602], ["P", 0.2633, 0.6611, 0.747], ["O", 0.6894, 0.6985, 0.7211], ["Si", 0.1478, 0.5441, 0.849], ["O", 0.9074, 0.1399, 0.7206], ["N", 0.4436, 0.0202, 0.7068], ["Si", 0.2901, 0.4777, 0.7035], ["Si", 0.8642, 0.5036, 0.8687], ["N", 0.3615, 0.0172, 0.6528], ["O", 0.1636, 0.8087, 0.7088], ["O", 0.5568, 0.9901, 0.6263], ["N", 0.3498, 0.2396, 0.7881], ["Si", 0.5614, 0.0719, 0.8486], ["O", 0.2767, 0.4738, 0.6682], ["O", 0.2455, 0.0044, 0.7435], ["Si", 0.5783, 0.5332, 0.7294], ["N", 0.0967, 0.1145, 0.7506], ["O", 0.5398, 0.5772, 0.6227], ["O", 0.984, 0.5534, 0.6155], ["P", 0.3597, 0.9358, 0.9396], ["O", 0.8657, 0.9121, 0.698], ["Si", 0.0489, 0.2604, 0.7398], ["P", 0.4216, 0.5888, 0.9503], ["N", 0.1459, 0.3227, 0.7742], ["O", 0.0962, 0.3876, 0.9251], ["N", 0.5534, 0.3892, 0.8148], ["O", 0.0206, 0.5615, 0.9615], ["N", 0.0467, 0.6779, 0.6607], ["N", 0.8236, 0.42, 0.6576], ["P", 0.9724, 0.0419, 0.888], ["O", 0.8216, 0.2191, 0.9256]]}, "definitions": "The barrier for holes is the channel's valence edge less the insulator's, and that for electrons is the insulator's conduction edge less the channel's. By our own rule, the glass's valence edge passes over one filled level for every 20 anions, which in oxides usually puts it 0.2 to 0.7 eV under the highest, and with nitrogen can put it further. Its conduction edge passes over up to as many empty levels that are spread over fewer than ten atoms.", "notes_on_the_results": {"why_null": "Most of this design's stacks have no gap, so charge can cross their interfaces and pin the line-up. The mean barriers are left null, as are those of each stack with no gap."}, "run_times": ["r²SCAN and HSE06 on the channel's crystal (4 atoms): 11 s on 16 vCPUs (Intel Xeon).", "melt, quench and vibrations of the glass with PET-MAD, 6 runs (118 atoms): 1,378 to 2,872 s each on 4 vCPUs (AMD EPYC, Intel Xeon).", "r²SCAN relaxation of the glass in the DFT code, 5 runs (118 atoms): 249 to 3,296 s each on 16 vCPUs (Intel Xeon).", "levels of the glass in the DFT code, once with HSE06 and twice with dielectric-dependent PBE0, 5 runs (118 atoms): 300 to 547 s each on 16 vCPUs (Intel Xeon).", "r²SCAN relaxation of the glass in the DFT code, with no result: 556 s on 16 vCPUs (Intel Xeon).", "melt and quench of the insulator on the channel with PET-MAD, 10 runs (300 atoms): 819 to 1,888 s each on 16 vCPUs (AMD EPYC, Intel Xeon).", "r²SCAN relaxation of the stack in the DFT code, 10 runs (390 atoms): 415 to 1,320 s each on 16 vCPUs (Intel Xeon)."]}